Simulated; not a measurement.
{"formula": "La2Pd2In", "space_group": "Cmmm", "property": "plasma frequency and Fermi velocity", "method": {"name": "r²SCAN", "program": "The DFT code and BoltzTraP2 26.3.1", "known_error": "In our tests on 28 metals, its plasma frequencies missed the measured ones by 13% in the median and were mostly too high, most of all in the magnets Fe and FeSn, at 1.7 and 2.6 times the measured."}, "notes": ["BoltzTraP2 interpolated the bands from 4858 irreducible k-points. The sums over the Fermi surface are at 300 K, without spin–orbit coupling. The plasma frequency is Drude's, unscreened. All electrons are taken to have one mean free path λ, which isn't calculated. Correlations that make electrons heavier are left out."], "caution": "The crystal's structure or ground state is in some doubt; see the notes after the results.", "values": {"plasma_frequency_eV": 3.5, "rms_fermi_velocity_1e5_m_per_s": 4.39, "resistivity_times_mean_free_path_1e-16_ohm_m2": 19.7, "lowest_plasma_frequency_eV": 2.84, "highest_plasma_frequency_eV": 4.11, "resistivity_times_mean_free_path_along_best_axis_1e-16_ohm_m2": 15.7, "resistivity_times_mean_free_path_along_worst_axis_1e-16_ohm_m2": 25.7}, "structure": {"cell": {"a": 4.221, "b": 15.396, "c": 3.916}, "sites": [["La", "4i", 0, 0.1328, 0], ["Pd", "4j", 0, 0.3113, 0.5], ["In", "2c", 0.5, 0, 0.5]], "relaxed_in": "r²SCAN", "starting_structure": "a calculated one from the Alexandria database"}, "ground_state": {"method": "r²SCAN", "program": "dft", "energy_above_hull_meV_per_atom": 22, "magnetic_order": "none"}, "notes_on_the_results": {"notes": ["The plasma frequency is 4.11 eV along a, 3.45 along c and 2.84 along b, with a root mean square of 3.50. On their own k-mesh, these sums have 0.62 states per eV and atom at the Fermi level.", "The resistivity times λ is 15.7 × 10⁻¹⁶ Ω m² along a, 20.1 along c and 25.7 along b, with a harmonic mean of 19.7.", "The remaining notes are on the crystal's structure and ground state.", "The crystal lies 22 meV per atom above another structure of this formula, one from the Materials Project in space group P4/mbm."]}, "run_times": {"this_property": ["r²SCAN single point with band energies, 2 runs (5 atoms, 384 k-points): 24 s (bands at 110 k-points) and 31 s (bands at 290 k-points) on 4 vCPUs (Intel Xeon).", "r²SCAN single point with band energies, 9 runs (5 atoms, 384 k-points): from 11 s (bands at 320 k-points) to 37 s (bands at 675 k-points) on 16 vCPUs (Intel Xeon), summing to 3.4 min.", "BoltzTraP2, band interpolation and Boltzmann transport, 4 runs (5 atoms, 5 bands): from 4 s (110 irreducible k-points) to 17 s (1,836 irreducible k-points) on 4 vCPUs (Intel Xeon), summing to 32 s.", "BoltzTraP2, band interpolation and Boltzmann transport (5 atoms, 5 bands, 4,858 irreducible k-points): 80 s on 32 vCPUs (AMD EPYC).", "Together these used 1.7 vCPU-hours."]}}